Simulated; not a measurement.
{"what": "the Si 2p, Hf 4f and O 1s XPS lines at a defect", "defect": "a vacancy of O", "place": "1.0 Å into the amorphous HfO₂ from interface 2, the lower (001) face of Si under HfO₂", "stack": "HfO₂ on Si(001)", "series": ["XPS lines: the O vacancy in a stack of HfO₂ on Si(001), by its depth at interface 2, the lower (001) face of Si under HfO₂"], "model": "The clean cell has 237 atoms and is 10.9 × 10.9 Å in the plane. It repeats 17 Å of Si and 14 Å of amorphous HfO₂, with no vacuum. The cell is a periodic stack of 17 Å of Si(001), at its own r²SCAN lattice in the plane, and 14 Å of amorphous HfO₂, of about 10.0 g/cm³. The channel's two faces have 24 Si–O and 4 Si–H bonds, and 2 Si–Si between their own atoms. The film has just enough oxygen to close every shell. The learned potentials NEP89 and PET-MAD melted the film and cooled it over about 160 ps, with restraints that kept the faces' chosen bonds, the layers and a small dipole, and kept it from crystallising. It was chosen from several such quenches for a clean gap and a weak field in the channel, in r²SCAN. r²SCAN made and undid 24 defects in it, to let it settle, and relaxed its atoms and its period. A real interface has many local structures, and this is only one model.", "method": "XPS binding energies by ΔSCF in VASP 6.6.1, with plane waves to 420 eV and PAW potentials, in the screened hybrid HSE06, the meta-GGA r²SCAN and the GGA PBEsol, each self-consistent. A binding energy is the total energy with one core electron taken from one atom, less the ground state's, with the atoms held. The valence electrons relax about the hole. The hole is spherical and has no spin, and the other core electrons are frozen, so there are no multiplets, spin–orbit splittings, satellites or widths. The structures were relaxed beforehand in our DFT code's HSE06. The runs have the one k-point (¼, ¼, ¼). The electron leaves the cell, and the hole's periodic images are removed by this study's own solution of Komsa and Pasquarello's model, with the layers' calculated optical permittivities. That leaves a lone hole at its nearest interface, with the thick layer on each side going on for ever, and with any layer of under 8.5 Å between them as it is. No layer has free carriers. The defect has the lowest form that a search found near its site, from starts that were built by rule or proposed by learned potentials. It's named as it was built, and its bonds show what it became. Only a few of the added and near atoms have a hole. Most near ones were picked for a bond to an added atom or for the largest change of their potential in our DFT code, so they aren't typical. Each charge has the spin that a search for lower electronic states found in our DFT code, and keeps it with the hole. Of the charges that stayed at the defect, those given are up to three that HSE06 has lowest as the Fermi level crosses the gap of Si, with the one at its top, and the neutral one of a bare O vacancy. None under −4 was tried, and those over +4 only for some impurities and added protons. The defect's own images are removed by that model too, with static permittivities, and its cell is lined up with the clean stack at the far atoms. The PAW files are H, Hf_sv_GW, O and Si_GW. VASP's warning from BRMIX comes once, as a charged cell's run starts from neutral atoms' densities, and is harmless there. Where mixing didn't settle, a run went on by direct minimisation, and any error from FEXCP is that first try's.", "known_errors": "Against measurements, this study's HSE06 values (r²SCAN's at metals) were off on average by 0.32 eV (28.4%) in 55 shifts of atoms at interfaces or defects (with the right sign in 50 of the 51 of 0.3 eV or more), 0.33 eV (12.1%) in 16 shifts between layers (with the right sign in 16 of the 16 of 0.3 eV or more) and 0.42 eV (42% of a typical shift of 1 eV) in 38 lines counted from another element's or from a metal's Fermi level. Our marks are 25% with nine right signs in ten for each of the first two groups, and 0.5 eV for the third. By those, the first misses. Without GeO₂'s values, whose miss led us to change Ge's PAW file, the first group was 0.29 eV (26.6%) off, and the first misses. 49 more measured values have no calculated one. A measured peak's assignment to a bonding is itself often inferred, and some were measured on another shell, as Ga's and Ge's 3d. Of the shifts in the first two groups, Si's 36 were 0.20 eV (10.8%) off; O's 12 were 0.50 eV (32.1%) off. As a test of the frozen core, HSE06's shifts between gas molecules were set against all-electron ΔSCF in PySCF: Si 2p was, on average over 5 shifts, 0.26 eV (12%) too large; Hf 4f was, on average over 3 shifts, 0.29 eV (21%) too large; O 1s was, on average over 15 shifts, 0.02 eV (1%) off. In r²SCAN, a cell of twice the area moved six shifts in three clean stacks by up to 0.04 eV (4% of a shift of 1 eV), and a 4 × 4 mesh of k-points by up to 0.01. A shift between two layers includes this model's interface dipole. Its error can only be judged from the band offsets, which have the functional's own error too. In our DFT code's HSE06 its barrier for holes from Si into amorphous HfO₂, as a mean over its interfaces, is 0.20 eV (8%) under the median of 6 laboratories' measurements, which span 0.6 eV. Over this study's defects the size checks average 0.02, 0.03 and 0.07 eV at charges 0, ±1 and ±2 (about 9, 3 and 6% of the initial-state changes), though far-reaching forms have none. At ±3 and ±4, where few have one, the correction for the defect's images averages 0.4 eV (25%). No higher charge has one, so those are the least sure. ", "notes": ["In HSE06 the hole on Hf143 in charge +1 moves the unpaired electrons among the defect's atoms, which is counted in its screening, though sudden photoemission need not do that.", "An unpaired electron splits the lines of the atoms that it lies on, and the values are of the mean.", "A hole and its periodic images can pull an empty level under the filled ones, and the lowest state then has electrons in that level, which sudden photoemission need not put there. Where that happened or was likely, or the run didn't settle, the value is instead that of the state which direct minimisation reaches from the ground state's orbitals, with no empty bands, of which VASP warns. That is so in r²SCAN and PBEsol for Hf215 in the clean stack and Hf235 in the clean stack, and in PBEsol for Hf143 in the clean stack.", "No value is given where it wasn't run, as r²SCAN's hole had drawn electrons into an empty level. That is so in HSE06 for Si2 in charge +1.", "No value is given where the hole pulls an empty level under the filled ones, and draws electrons into it, which sudden photoemission need not do. That is so in r²SCAN and PBEsol for Si2 in charge +1 and Hf143 in charge +1, and in PBEsol for O197 in charge +1."], "conventions": "A shift is positive where the binding energy is higher, and counts from a layer's mean line in the clean stack: Si 2p from that of the Si and Hf 4f and O 1s from that of the amorphous HfO₂. A mean line is that of the layer's regular inner atoms, with their mean initial state and the mean screening of up to three of them. A shift's initial-state part is that of the core's Kohn–Sham level in the ground state, and its final-state part is the rest, which comes from how the hole is screened. Each binding energy is calculated as a difference from the same line in a gas, and put on an absolute scale by the measured Si 2p at 107.3 eV in SiH₄ (as given in Ozaki, arXiv:1607.05544, 2016) and O 1s at 539.9 eV in H₂O (as given in Huang, J. Chem. Theory Comput., 20, 7990, 2024). A shift uses no measured value. The valence edge of Si is its bulk's, at the layer's middle in the clean stack, in each functional's own bands, and a crystal's includes spin–orbit coupling. Its distance from this cell's last filled level is our DFT code's, with r²SCAN's for PBEsol. A measurement from the Fermi level is higher by that level's height over the edge. An IAO charge is an atom's charge in our DFT code's intrinsic atomic orbitals, in HSE06, without the hole. Atoms keep their numbers in the clean stack. A depth counts from the plane that divides two layers, which an interface's own atoms can lie on either side of. Interface 1 is the upper (001) face of Si under HfO₂. Interface 2 is the lower (001) face of Si under HfO₂. Added atoms follow the last. A change is an atom's binding energy with the defect, less its own in the clean stack. Places in Å count from the defect's centre, with z across the layers. A size check is what a cell of twice the area, relaxed again, would add to a line's initial-state part, going by the potential at that atom in our DFT code's HSE06. The values don't include it.", "mean_lines_of_the_clean_stack": [{"line": "Si 2p", "layer": "Si", "inner_atoms": 72, "of_which_a_hole_counts_in_the_mean": 1, "shift_eV": "the zero", "Si 2p binding energy from the valence edge of Si, eV": {"HSE06": 99.17, "r²SCAN": 99.31, "PBEsol": 99.63}, "standard_deviation_of_their_initial_state_shifts_in_PBEsol_eV": 0.08, "slope_of_the_layer's_initial_state_shifts_along_z_in_PBEsol_eV_per_nm": 0.1, "part of the line that is screening by the other layers, in the continuum model, eV": 0.02}, {"line": "Hf 4f", "layer": "amorphous HfO₂", "inner_atoms": 27, "of_which_a_hole_counts_in_the_mean": 3, "shift_eV": "the zero", "Hf 4f binding energy from the valence edge of Si, less that of gaseous HfF₄ from the vacuum, eV": {"HSE06": -9.03, "r²SCAN": -8.69, "PBEsol": -8.5}, "standard_deviation_of_their_initial_state_shifts_in_PBEsol_eV": 0.25, "slope_of_the_layer's_initial_state_shifts_along_z_in_PBEsol_eV_per_nm": 0.28, "part of the line that is screening by the other layers, in the continuum model, eV": -0.06}, {"line": "O 1s", "layer": "amorphous HfO₂", "inner_atoms": 57, "of_which_a_hole_counts_in_the_mean": 3, "shift_eV": "the zero", "O 1s binding energy from the valence edge of Si, eV": {"HSE06": 529.99, "r²SCAN": 530.26, "PBEsol": 530.58}, "standard_deviation_of_their_initial_state_shifts_in_PBEsol_eV": 0.27, "slope_of_the_layer's_initial_state_shifts_along_z_in_PBEsol_eV_per_nm": 0.28, "part of the line that is screening by the other layers, in the continuum model, eV": -0.06}], "the_same_atoms_in_the_clean_stack": [{"atom": "Si2", "place": "0.5 Å into the Si from interface 2", "bonds_angstrom": {"O120": 1.622, "O118": 1.639, "Si10": 2.333, "Si9": 2.397}, "iao_charge": 1.06, "Si 2p shift, eV": {"HSE06": 1.31, "r²SCAN": 1.35, "PBEsol": 1.18}, "parts_of_PBEsol's_shift_eV": {"initial_state": 0.59, "final_state": 0.59}}, {"atom": "Hf143", "place": "2.5 Å into the amorphous HfO₂ from interface 2", "bonds_angstrom": {"O120": 1.999, "O161": 2.037, "O155": 2.075, "O197": 2.09, "O134": 2.179, "O158": 2.356}, "iao_charge": 1.58, "Hf 4f shift, eV": {"HSE06": -0.02, "r²SCAN": -0.03, "PBEsol": -0.01}, "parts_of_PBEsol's_shift_eV": {"initial_state": 0.05, "final_state": -0.06}}, {"atom": "O197", "place": "3.0 Å into the amorphous HfO₂ from interface 2", "bonds_angstrom": {"Hf179": 2.006, "Hf143": 2.09, "Hf147": 2.221}, "bond_angles_degrees": [104, 112, 144], "iao_charge": -0.78, "O 1s shift, eV": {"HSE06": -0.04, "r²SCAN": -0.05, "PBEsol": -0.05}, "parts_of_PBEsol's_shift_eV": {"initial_state": 0.02, "final_state": -0.07}}], "with_the_defect": [{"charge": "+1", "net_spin_moment_mu_B": 1, "hirshfeld_spins_in_dft's_HSE06": {"Si2": 0.46, "Hf143": 0.12}, "Fermi levels at which our DFT code's HSE06 has it lowest of the charges that stayed at the defect, in eV over the valence edge of Si where that layer comes nearest, in a gap of 1.13 eV": [0.0, 0.04], "place": "0.9 Å into the amorphous HfO₂ from interface 2", "new_bonds_angstrom": {"Hf179–O181": 2.62}, "broken_bonds_angstrom": {"O158–Hf215": 3.36}, "atoms_with_a_hole": [{"atom": "Si2", "which": "1.7 Å from the defect's centre", "place": "0.5 Å into the Si from interface 2", "bonds_angstrom": {"O118": 1.637, "Si10": 2.354, "Si9": 2.366}, "bond_angles_degrees": [105, 106, 115], "iao_charge": 0.48, "size_check_eV": 0.05}, {"atom": "Hf143", "which": "2.0 Å from the defect's centre", "place": "2.6 Å into the amorphous HfO₂ from interface 2", "bonds_angstrom": {"O161": 1.99, "O197": 2.012, "O155": 2.058, "O158": 2.111, "O134": 2.218}, "iao_charge": 1.55, "Hf 4f shift, eV": {"HSE06": 0.05}, "change_eV": {"HSE06": 0.07}, "size_check_eV": 0.04}, {"atom": "O197", "which": "3.7 Å from the defect's centre", "place": "3.1 Å into the amorphous HfO₂ from interface 2", "bonds_angstrom": {"Hf143": 2.012, "Hf179": 2.036, "Hf147": 2.178}, "bond_angles_degrees": [107, 110, 142], "iao_charge": -0.75, "O 1s shift, eV": {"HSE06": 0.31, "r²SCAN": 0.27}, "change_eV": {"HSE06": 0.36, "r²SCAN": 0.32}, "size_check_eV": 0.01}], "near_atoms_angstrom": {"Si2": [-0.86, -0.01, 1.48], "Hf143": [-0.06, 1.18, -1.65], "O158": [1.89, 0.43, -1.33], "O118": [-2.0, 1.12, 1.14], "O155": [-2.01, 0.53, -1.64], "O123": [1.58, -2.57, -0.12], "Si10": [0.8, 1.1, 2.71], "O175": [-1.28, -2.2, -2.18], "O161": [-0.06, 0.31, -3.45], "Hf169": [2.92, -1.34, -1.4], "O134": [-1.4, 2.94, -1.56], "O197": [1.02, 2.8, -2.17], "Si7": [2.67, 2.03, 1.59], "O125": [2.62, 2.65, 0.09], "Si9": [-2.01, -1.73, 2.64], "O131": [1.78, -2.12, -2.77], "Hf211": [0.38, -3.39, -1.95]}, "PBEsol's initial-state changes of the near atoms' lines, with no hole, eV": {"Si2 2p": 0.2, "Hf143 4f": 0.46, "O158 1s": 0.12, "O118 1s": 0.37, "O155 1s": 0.27, "O123 1s": 0.29, "Si10 2p": 0.43, "O175 1s": 0.2, "O161 1s": 0.29, "Hf169 4f": 0.01, "O134 1s": 0.23, "O197 1s": 0.29, "Si7 2p": 0.13, "O125 1s": 0.09, "Si9 2p": 0.18, "O131 1s": 0.04, "Hf211 4f": 0.09}}, {"charge": "0", "net_spin_moment_mu_B": 0, "Fermi levels at which our DFT code's HSE06 has it lowest of the charges that stayed at the defect, in eV over the valence edge of Si where that layer comes nearest, in a gap of 1.13 eV": [0.04, 1.13], "place": "0.9 Å into the amorphous HfO₂ from interface 2", "broken_bonds_angstrom": {"O158–Hf215": 3.2}, "atoms_with_a_hole": [{"atom": "Si2", "which": "1.4 Å from the defect's centre", "place": "0.2 Å into the Si from interface 2", "bonds_angstrom": {"O118": 1.673, "Si10": 2.386, "Si9": 2.451, "Hf143": 2.934}, "iao_charge": 0.26, "Si 2p shift, eV": {"HSE06": 0.18, "r²SCAN": 0.2, "PBEsol": 0.19}, "parts_of_PBEsol's_shift_eV": {"initial_state": -0.04, "final_state": 0.23}, "change_eV": {"HSE06": -1.13, "r²SCAN": -1.16, "PBEsol": -0.99}, "parts_of_PBEsol's_change_eV": {"initial_state": -0.63, "final_state": -0.36}, "size_check_eV": 0.01}, {"atom": "Hf143", "which": "1.9 Å from the defect's centre", "place": "2.5 Å into the amorphous HfO₂ from interface 2", "bonds_angstrom": {"O161": 2.041, "O197": 2.057, "O155": 2.067, "O158": 2.206, "O134": 2.215, "Si2": 2.934}, "iao_charge": 1.49, "Hf 4f shift, eV": {"HSE06": -0.22, "r²SCAN": -0.24, "PBEsol": -0.16}, "parts_of_PBEsol's_shift_eV": {"initial_state": 0.35, "final_state": -0.51}, "change_eV": {"HSE06": -0.2, "r²SCAN": -0.21, "PBEsol": -0.14}, "parts_of_PBEsol's_change_eV": {"initial_state": 0.31, "final_state": -0.45}, "size_check_eV": 0.0}, {"atom": "O197", "which": "3.6 Å from the defect's centre", "place": "3.0 Å into the amorphous HfO₂ from interface 2", "bonds_angstrom": {"Hf179": 2.019, "Hf143": 2.057, "Hf147": 2.177}, "bond_angles_degrees": [107, 110, 143], "iao_charge": -0.76, "O 1s shift, eV": {"HSE06": 0.02, "r²SCAN": 0.01, "PBEsol": 0.02}, "parts_of_PBEsol's_shift_eV": {"initial_state": 0.15, "final_state": -0.13}, "change_eV": {"HSE06": 0.06, "r²SCAN": 0.06, "PBEsol": 0.07}, "parts_of_PBEsol's_change_eV": {"initial_state": 0.12, "final_state": -0.05}, "size_check_eV": 0.0}], "near_atoms_angstrom": {"Si2": [-0.75, 0.09, 1.13], "Hf143": [-0.15, 1.13, -1.54], "O158": [1.95, 0.45, -1.42], "O118": [-2.01, 1.18, 1.13], "O155": [-2.12, 0.51, -1.66], "Si10": [0.77, 1.08, 2.69], "O123": [1.61, -2.54, -0.1], "O175": [-1.3, -2.23, -2.19], "O161": [-0.11, 0.25, -3.38], "Hf169": [2.91, -1.33, -1.4], "Si9": [-1.87, -1.6, 2.51], "O197": [0.96, 2.78, -2.07], "O134": [-1.48, 2.9, -1.55], "O125": [2.64, 2.63, 0.12], "Si7": [2.66, 2.04, 1.64], "O131": [1.77, -2.14, -2.77], "Hf211": [0.38, -3.41, -1.93]}, "PBEsol's initial-state changes of the near atoms' lines, with no hole, eV": {"Si2 2p": -0.63, "Hf143 4f": 0.31, "O158 1s": -0.07, "O118 1s": -0.23, "O155 1s": 0.16, "Si10 2p": -0.05, "O123 1s": 0.16, "O175 1s": 0.08, "O161 1s": 0.1, "Hf169 4f": -0.1, "Si9 2p": -0.05, "O197 1s": 0.12, "O134 1s": 0.11, "O125 1s": -0.08, "Si7 2p": -0.14, "O131 1s": -0.04, "Hf211 4f": 0.04}}], "agreement_of_the_functionals_on_the_changes": {"margin": 0.1, "all methods": {"on_each_atom's_sign": {"agree": 3, "disagree": 0, "too_close_to_tell": 1}, "on_each_pair's_order": {"agree": 6, "disagree": 0}}, "r²SCAN against HSE06": {"on_each_atom's_sign": {"agree": 3, "disagree": 0, "too_close_to_tell": 1}, "on_each_pair's_order": {"agree": 6, "disagree": 0}, "mean_difference": -0.02, "mean_absolute_difference_as_percent_of_the_mean_size": 4.6, "mean_absolute_difference_in_changes_between_atoms_as_percent_of_their_mean_size": 3.0}, "PBEsol against HSE06": {"on_each_atom's_sign": {"agree": 2, "disagree": 0, "too_close_to_tell": 1}, "on_each_pair's_order": {"agree": 3, "disagree": 0}, "mean_difference": 0.07, "mean_absolute_difference_as_percent_of_the_mean_size": 15.1, "mean_absolute_difference_in_changes_between_atoms_as_percent_of_their_mean_size": 10.9}}, "median minutes for one hole on 32 CPUs, with each functional starting from the last one's orbitals": {"PBEsol": 7.1, "r²SCAN": 7.0, "HSE06": 34.8}, "run_times": ["single points of the ground state in VASP, in PBEsol, then r²SCAN, then HSE06, 3 runs (236 to 237 atoms): 2,599 to 6,594 s each on 32 vCPUs (AMD EPYC).", "single points with a core hole in VASP, in PBEsol, then r²SCAN, then HSE06, 15 runs (236 to 237 atoms): 1,917 to 9,180 s each on 32 vCPUs (AMD EPYC, Intel Xeon).", "single points with a core hole and no empty bands in VASP, from PBEsol's ground state, in PBEsol, then r²SCAN, 2 runs (237 atoms): 1,049 to 1,112 s each on 32 vCPUs (AMD EPYC).", "single points with a core hole and no empty bands in VASP, from PBEsol's ground state, in PBEsol (237 atoms): 588 s on 32 vCPUs (Intel Xeon).", "single points with a core hole in VASP, in PBEsol, then r²SCAN (236 atoms): 1,446 s on 32 vCPUs (Intel Xeon)."]}